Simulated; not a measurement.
{"formula": "Yb2PdGe6", "space_group": "Cmce", "property": "orbital make-up of the electronic states", "method": {"name": "r²SCAN, with Löwdin's projections of the states", "program": "our DFT code", "known_error": "In our tests on 61 crystals, our DFT code and VASP agreed within 0.05 eV on a centre and 1 point on a share nine times in ten, but another choice of orbitals often changes a share by 10 to 60% of itself, and typically moves a centre by 0.1 eV, or by 0.3 for an early metal's d and 0.7 for a metal's p."}, "notes": ["Our DFT code projects the states on free atoms' orbitals, made orthogonal by Löwdin's method, and our own script averages over energy, so counts and shares are approximate.", "A shell's centre is the mean energy of the middle 80% of its filled states, over all its element's atoms, and its marks are the means around their 10% and 90% points. Its count includes its share of the bonds, so a formally empty shell has one too.", "Energies are from the Fermi level, and states are counted down to −12 eV, or −17 for Yb 5d, Ge 4s and Ge 4p. A shell may have gaps between its marks, so its centre is a mean and needn't be a level. Weight in a distant band can pull a mark far out, and the centre too.", "Densities of states are of both spins, and are converged to about 5%, except beside narrow peaks and in dips. Those at the Fermi level are averaged over about 0.1 eV, so beside a steep edge they take in its tail.", "The rest of the states lies in shells that aren't named, such as most elements' outer s, or in no orbital, as between the atoms. Most metals' empty p shells aren't projected on, so their neighbours' counts and shares take in part of that weight.", "The d shell of Yb is wide enough to take in part of the neighbours' states, so its weight in the filled states and at the Fermi level can be too high.", "These states are calculated without spin–orbit coupling, which would split Yb 4f.", "The remaining notes are on the crystal's structure and ground state.", "r²SCAN binds trivalent Yb too weakly, by about 0.6 eV for each Yb atom beyond its usual error, and divalent YbCl₂ by 0.4, in our tests against measurement. It also puts Yb's filled 4f levels too high, which narrows the gap of a compound of divalent Yb or closes it."], "caution": "The crystal's structure or ground state is in some doubt; see the notes after the results.", "values": {"filled_shells": {"Yb 5d": {"electrons_per_atom": 1.9, "centre_eV": -3.9, "lower_mark_eV": -10.1, "upper_mark_eV": -0.6}, "Yb 4f": {"electrons_per_atom": 13.7, "centre_eV": -0.28, "lower_mark_eV": -0.4, "upper_mark_eV": -0.2}, "Pd 4d": {"electrons_per_atom": 9.2, "centre_eV": -3.89, "lower_mark_eV": -5.4, "upper_mark_eV": -2.1}, "Ge 4s": {"electrons_per_atom": 1.3, "centre_eV": -8.54, "lower_mark_eV": -11.4, "upper_mark_eV": -3.7}, "Ge 4p": {"electrons_per_atom": 2.7, "centre_eV": -3.14, "lower_mark_eV": -8.1, "upper_mark_eV": -0.8}}, "states_at_the_fermi_level_per_eV_per_atom": 0.61, "mean_states_per_eV_per_atom_in_ranges_from_the_fermi_level": {"−1.5 to 0 eV": 2.46, "−0.3 to 0 eV": 6.66, "0 to 0.3 eV": 0.33, "0 to 1.5 eV": 0.28}, "shares_at_the_fermi_level_percent": {"Yb 4f": 61, "Ge 4p": 23, "Yb 5d": 10, "Pd 4d": 3, "Ge 4s": 2, "the rest": 1}, "states_at_the_fermi_level_per_eV_per_atom_of_its_element": {"Yb 5d": 0.27, "Yb 4f": 1.67, "Pd 4d": 0.16, "Ge 4s": 0.017, "Ge 4p": 0.22}}, "structure": {"cell": {"a": 8.193, "b": 7.999, "c": 21.957}, "sites": [["Yb", "16g", 0.249, 0.1249, 0.0829], ["Pd", "8f", 0, 0.125, 0.6422], ["Ge", "8f", 0, 0.0955, 0.1942], ["Ge", "8f", 0, 0.1211, 0.9625], ["Ge", "8f", 0, 0.1293, 0.53], ["Ge", "8f", 0, 0.1545, 0.3064], ["Ge", "16g", 0.2233, 0.1249, 0.8059]], "relaxed_in": "r²SCAN", "starting_structure": "a measured one from the Crystallography Open Database"}, "ground_state": {"method": "r²SCAN", "program": "our DFT code", "energy_above_hull_meV_per_atom": 3, "magnetic_order": "none", "kind_of_order_is_decided_in_this_method": false}, "notes_on_the_results": {"notes": ["Within 1.5 eV of the Fermi level the density of states, per eV and atom and averaged over about 0.1 eV, is highest (12.89) at −0.30 eV. It stays above half of that from −0.38 to −0.18 eV. Within 1.5 eV of the Fermi level it is lowest (0.21) at +0.85 eV.", "The remaining notes are on the crystal's structure and ground state.", "The magnetic order is undecided, since the lowest states are too close to rank with confidence.", "Spin–orbit coupling takes the ground state's density of states at the Fermi level from 0.61 to 1.80 per eV per atom. So large a change may come from a sharp peak, and is then unreliable."]}, "run_times": {"this_property": ["Our DFT code, r²SCAN single point with density of states (36 atoms, 108 k-points, 432-point k-mesh for the density of states): 7.5 min on 16 vCPUs (Intel Xeon)."]}}